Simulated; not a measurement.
{"formula": "Cd4SeS3", "space_group": "Pmn2_1", "property": "point defect", "of": {"defect": "S vacancy", "site": ["S", "4b", 0.2491, 0.3342, 0.1104]}, "method": {"name": "DD-RSH-CAM supercell at one k-point, with the atoms held where r²SCAN+rVV10 left them after a search in PBEsol, and corrected for its size", "program": "VASP 6.6.1, with our DFT code for the band gap and the permittivities, and pydefect 0.10.1 for the correction", "known_error": "Seven anion vacancies' levels were 0.2 eV from measured ones on average."}, "notes": ["VASP then ran DD-RSH-CAM on four of the defect's structures and on the perfect cell, with the atoms held. Those are the states that were stable in r²SCAN or might become so, and the hybrid hasn't tested any other charge. The valence-band top is the perfect cell's highest level, moved by r²SCAN's step from its k-point to the true top, and the gap of 2.6 eV is DD-RSH-CAM's by our DFT code. DD-RSH-CAM's share of exact exchange falls from 100% at short range to 18% at long range, which is the inverse of the crystal's electronic permittivity, and is half way between at 0.4 Å.", "The remaining notes are on the crystal's structure and ground state.", "The gap in r²SCAN+rVV10 is typically 20 to 30% too narrow, by our tests."], "caution": "Some of these results are doubtful; see the notes after them.", "values": {"host_band_gap_eV": 2.61, "stable_charges": [2, 0], "further_charges_may_be_stable": true, "transition_levels": [{"charges": "+2/0", "above_valence_band_eV": 1.58, "below_conduction_band_eV": 1.03}]}, "structure": {"cell": {"a": 8.371, "b": 7.25, "c": 6.812}, "sites": [["Cd", "2a", 0, 0.163, 0], ["Cd", "2a", 0, 0.8217, 0.4838], ["Cd", "4b", 0.2439, 0.6624, 0.9828], ["Se", "2a", 0, 0.1649, 0.6116], ["S", "2a", 0, 0.8295, 0.1113], ["S", "4b", 0.2491, 0.3342, 0.1104]], "relaxed_in": "r²SCAN+rVV10", "starting_structure": "a calculated one from the Alexandria database"}, "ground_state": {"method": "r²SCAN+rVV10", "program": "our DFT code", "energy_above_hull_meV_per_atom": 2, "magnetic_order": "none"}, "notes_on_the_results": {"notes": ["Charges from +2 to 0 were calculated, in a supercell of 48 atoms whose images lie 9.9 Å apart. There, at one mean-value k-point, away from Γ, VASP relaxed eight defect structures with PBEsol, and then, with r²SCAN+rVV10, the best at each charge that the defect held. A relaxation stops, often at its first step in the second functional, once it is predicted to gain under 4 meV more in the first or 8 meV in the second, and that gain is counted. One that runs out of steps may have up to 50 meV left. The size correction (after Kumagai and Oba) uses a static permittivity of 8.8 to 9.4 by axis. Of two sites it is on the one that is lowest at a charge of +2, by 0.07 eV in PBEsol. Its other charges were started only there, and on another site its levels may differ.", "As the Fermi level rises through the gap, the defect's charge goes from +2 to 0. (+2/0) lies 1.58 eV above the valence-band top and 1.03 eV below the conduction-band bottom. It takes more than one electron at once (negative U), and there the charge +1 lies 0.43 eV higher. No negative state was found to be stable in the gap.", "Counting from the valence-band top, the study from r²SCAN+rVV10's energies, in HSE06's gap of 2.0 eV, has (+2/0) at 0.99 eV. That puts (+2/0) 1.05 eV below HSE06's conduction-band bottom.", "At a charge of +2, its 4 nearest Cd (at first 2.54 Å away) move about 0.65 Å outwards. At a charge of 0, its 4 nearest Cd (at first 2.54 Å away) move by up to 0.4 Å outwards and 0.6 Å inwards.", "No run was made at a negative charge, since the search stops where PBEsol shows no level of the defect's own for more electrons, so such a state isn't ruled out."]}, "run_times": {"this_property": ["Our DFT code, r²SCAN DFPT permittivity and Born charges with their ground state (16 atoms, 72 k-points, further k-points of its own for the field's response): 4.4 min on 16 vCPUs (Intel Xeon).", "Our DFT code, RPA@r²SCAN dielectric matrix at one q-point with its ground state (16 atoms, 2 k-points, 1,725 empty bands, 150 eV screening cutoff): 61 s on 16 vCPUs (AMD EPYC).", "Our DFT code, DD-RSH-CAM single point (16 atoms, 32 k-points): 6.2 min on 16 vCPUs (Intel Xeon).", "Our DFT code, r²SCAN single point, 2 runs (16 atoms): 15 s (24 k-points) and 40 s (96 k-points) on 4 vCPUs (AMD EPYC).", "Our DFT code, r²SCAN single point with band energies (16 atoms, 24 k-points, bands at 72 k-points): 18 s on 16 vCPUs (AMD EPYC).", "Our DFT code, r²SCAN single point with band energies (16 atoms, 24 k-points, bands at 5 k-points): 21 s on 4 vCPUs (AMD EPYC).", "Our DFT code, HSE06 single point (16 atoms, 36 k-points): 2.8 min on 16 vCPUs (AMD EPYC).", "Our DFT code, r²SCAN single point with band energies (16 atoms, 54 k-points, bands at 4 k-points): 33 s on 4 vCPUs (Intel Xeon Platinum 8259CL).", "Our DFT code, r²SCAN DFPT Γ-point phonons, permittivity and Born charges with their ground state (16 atoms, 36 k-points, 100-point k-mesh for the density and further k-points of its own for the field's response): 7.2 min on 4 vCPUs (Intel Xeon 6975P-C).", "pydefect, finite-size charge corrections, 13 runs: 2 to 5 s each on 4 vCPUs, summing to 31 s.", "Its runs, timed or not, include those on the perfect crystal, and the semilocal search for the defect's structures."]}}